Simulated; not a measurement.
{"material": "amorphous SiO₂/largely crystalline HfO₂ with an oxide layer of 50% Gd and 50% Ti", "family": "dipole layers between amorphous silica and largely crystalline hafnia", "design": {"dopant": "Gd", "codopant": "Ti", "share": 50}, "added_cations_1e14_per_cm2": {"Gd": 3.63, "Ti": 3.63}, "method": "Learned potentials made this structure. NEP89 quenched the two films, and PET-MAD relaxed them, and then, with every mass set to 25 u, melted the middle of the stack at 5000 K, held it at 3200 K for 4.5 ps, cooled it to 1400 K in 9 ps and then to 100 K, and relaxed it. r²SCAN in VASP at 420 eV (PAW, Γ point, dipole correction) then relaxed it for up to 12 steps, towards 0.12 eV/Å. Atoms tagged 0 stayed where the potentials put them, and those tagged 2 moved as one body. A threshold shift is the vacuum step of a blank, which is the same stack with a layer of HfO₂, less this stack's. The learned potential is poor for open 4f shells, so it melted Y in place of Gd, and only the DFT relaxation tells the two apart. There Gd is trivalent, with its 4f electrons held in the core, so their levels are left out of the gap. Our DFT code has no PAW file of Eu, Gd or Yb with 4f in the core, so VASP calculated these cells. The undoped ones are our DFT code's.", "check_against_measurements": "This method missed its check: for six elements, differences between mean shifts were 0.32 V off, where 0.25 was allowed and predicting no change gives 0.44. That supports a large change's direction, and not its size. The other quantities are unchecked. Measured with Gd alone, in other stacks: about −0.35 V from a cap of unknown dose, though +0.11 V without the gate's silicon overlayer (Caraveo-Frescas et al., Applied Physics Letters, 2012). Measured with Ti alone, in other stacks: about +0.25 V for 1 nm of its oxide (Maeng et al., Applied Physics Letters 96, 082905, 2010).", "limits": "There is no silicon channel, gate metal or fixed charge, and the layer was put at the interface by hand. The potentials have no explicit long-range electrostatics. PET-MAD's energies favour large dipoles more than r²SCAN's do, so it probably exaggerates differences between layers. The slab's free faces can set its gap. The melt's height is fixed by an assumed volume for each oxide, which the added thickness mostly repeats.", "note": "This is one small glass. Its step scatters from glass to glass by 0.6 to 1.2 V, depending on the layer, so only the mean of many is a prediction. A state's shares are of its weight inside VASP's PAW spheres, and another division would give other shares.", "zero_of_the_shifts": "The blank only adds HfO₂ to HfO₂, which should shift nothing, yet its vacuum step lies 0.26 ± 0.05 V from that of the stack with no layer, for an unknown cause. So the zero of these shifts is unsure by about that much, and those from the blank were mostly more negative than the measured ones.", "threshold_shift_of_all_cells_V": {"mean": -0.309, "standard_error": 0.072, "cells": 126, "mean_from_the_stack_with_no_layer": -0.04}, "r2SCAN": {"vacuum_step_hafnia_less_silica_eV": -0.157, "slab_gap_eV": 2.824, "highest_filled_state_shares": {"O": 0.94, "Si": 0.0, "Hf": 0.06, "Gd": 0.0, "Ti": 0.0}, "lowest_empty_state_shares": {"O": 0.1, "Si": 0.01, "Hf": 0.04, "Gd": 0.02, "Ti": 0.83}, "threshold_shift_V": -0.617, "largest_force_left_eV_per_angstrom": 0.09, "dopants": {"Gd": {"effective_coordination_number": 5.22, "oxygen_bond_angstrom": 2.288, "share_of_its_oxygens_on_Si": 0.17, "share_of_its_oxygens_on_Hf": 0.61}, "Ti": {"effective_coordination_number": 3.87, "oxygen_bond_angstrom": 1.817, "share_of_its_oxygens_on_Si": 0.38, "share_of_its_oxygens_on_Hf": 0.38}}, "Si_O_Si_bridges": 44, "oxygens_on_one_Si": 9, "O_O_bonds": 0}, "structure_from_the_learned_potentials": {"cell_angstrom": [10.5, 10.5, 29.0], "elements": "O O O O O O Si O O O O Si O Si O O O O O O Si Si O O O Si O O Si Si O O Si O O O Si Si O O O Si O Si O Si O O O O O Si Si Si O O Si Si O Si O Si O Si O O O Si O O O Si O O O Hf O O O Hf Hf Hf O O O Hf Hf O O O O O O O O O O O Hf O O Hf O Hf O Hf O O Hf Hf O O Hf O O Hf Hf Hf O O O O O Hf Hf Hf O O O O O O Hf O O O Hf Hf O O Hf Hf O O Gd O O O O O Gd O Ti Ti O Gd O O O O Ti O Ti O Gd O", "tags": "1000110101101101010001000110101111010011010010111001100011011011001000101211222212112122121222211111122121122121211221122221211112122112111222121111111111111111111111", "positions_angstrom": [[0.385, 5.286, 13.871], [0.661, 9.747, 8.052], [6.392, 0.08, 5.788], [7.056, 6.276, 7.677], [8.923, 1.32, 11.771], [6.507, 4.319, 9.423], [3.548, 4.322, 8.299], [7.96, 5.298, 14.668], [1.014, 5.761, 5.429], [1.434, 9.951, 10.632], [6.114, 7.875, 12.633], [2.032, 4.522, 5.728], [5.015, 8.82, 10.253], [6.492, 9.317, 9.781], [0.21, 8.219, 5.934], [8.551, 2.078, 9.343], [8.786, 9.761, 6.777], [3.935, 5.334, 9.462], [6.623, 9.384, 8.202], [3.448, 2.837, 8.946], [7.683, 5.137, 8.608], [7.634, 8.06, 12.096], [4.848, 4.446, 7.33], [6.923, 8.059, 5.852], [3.56, 4.6, 5.076], [1.006, 6.752, 9.207], [6.806, 4.951, 12.049], [0.083, 6.417, 7.841], [1.866, 9.59, 9.118], [8.781, 2.547, 7.802], [6.855, 0.28, 10.356], [1.667, 5.475, 9.967], [1.851, 9.922, 12.187], [5.928, 4.228, 18.013], [0.452, 0.403, 5.674], [0.299, 2.736, 12.984], [10.4, 6.648, 6.231], [6.131, 1.59, 6.355], [10.063, 4.741, 11.502], [0.616, 9.198, 12.982], [1.228, 3.154, 5.279], [0.631, 4.298, 12.633], [7.602, 1.926, 6.914], [0.953, 1.858, 6.24], [2.117, 7.964, 9.016], [5.069, 4.354, 5.723], [10.48, 7.246, 10.385], [7.555, 8.323, 10.491], [8.52, 5.78, 9.778], [2.431, 1.623, 6.85], [10.278, 2.245, 7.294], [9.501, 1.805, 13.187], [7.772, 1.55, 10.656], [3.51, 1.493, 8.042], [5.62, 2.829, 5.403], [5.017, 1.381, 7.508], [9.452, 6.156, 11.003], [6.062, 4.038, 10.937], [8.871, 6.285, 5.744], [3.086, 5.152, 10.89], [2.193, 0.862, 12.84], [7.275, 6.494, 6.086], [4.472, 3.945, 11.341], [9.708, 9.335, 13.758], [2.263, 4.556, 7.34], [8.531, 4.134, 7.67], [6.685, 2.566, 11.342], [10.399, 9.663, 6.607], [6.222, 5.468, 5.331], [3.064, 0.186, 8.851], [9.708, 0.473, 14.179], [7.186, 9.444, 6.666], [1.546, 4.285, 18.616], [3.999, 10.412, 23.911], [4.02, 6.797, 20.256], [2.41, 8.056, 19.8], [9.235, 2.765, 21.91], [7.495, 7.972, 23.866], [7.501, 10.414, 23.914], [5.746, 4.013, 23.494], [5.773, 2.803, 19.758], [7.498, 1.354, 22.389], [0.486, 5.227, 16.47], [3.556, 4.574, 16.78], [3.997, 2.719, 23.861], [2.257, 2.831, 19.802], [4.001, 6.599, 22.388], [9.248, 0.235, 22.1], [0.761, 6.866, 20.229], [3.996, 5.162, 23.919], [2.53, 1.965, 17.898], [2.241, 2.759, 21.908], [0.501, 5.159, 23.924], [9.243, 8.013, 21.908], [5.75, 0.236, 22.097], [7.328, 4.055, 20.098], [9.451, 4.846, 19.17], [6.637, 9.071, 15.407], [0.346, 6.038, 18.431], [5.594, 3.581, 14.228], [7.4, 6.771, 20.195], [5.751, 9.264, 23.486], [5.744, 2.762, 21.906], [1.735, 3.565, 16.622], [7.496, 5.164, 23.923], [9.018, 2.849, 19.788], [9.349, 10.412, 17.081], [0.492, 2.717, 23.864], [9.245, 4.013, 23.498], [5.866, 8.09, 19.761], [5.75, 5.483, 22.104], [7.474, 1.583, 20.254], [7.498, 6.602, 22.394], [6.874, 9.268, 18.646], [5.354, 1.65, 18.158], [2.252, 9.261, 23.486], [0.502, 6.596, 22.391], [8.933, 1.66, 16.221], [2.433, 6.825, 18.201], [2.257, 8.008, 21.902], [7.491, 2.72, 23.866], [4.005, 7.97, 23.859], [9.25, 5.486, 22.111], [3.822, 0.377, 18.457], [3.998, 1.35, 22.386], [7.477, 5.479, 18.671], [10.326, 7.968, 17.786], [5.726, 6.749, 18.201], [0.419, 1.997, 20.151], [0.507, 7.967, 23.858], [1.828, 9.811, 18.778], [2.25, 5.481, 22.101], [9.249, 9.265, 23.491], [4.008, 4.037, 19.786], [8.644, 2.675, 17.802], [0.5, 10.408, 23.917], [9.656, 6.142, 15.24], [4.077, 5.555, 18.45], [4.166, 9.266, 19.593], [2.246, 0.233, 22.098], [0.497, 1.349, 22.391], [2.248, 4.012, 23.494], [3.872, 1.503, 20.245], [5.751, 8.011, 21.902], [5.101, 3.007, 16.377], [8.445, 2.666, 14.076], [0.398, 2.176, 15.994], [8.536, 6.331, 17.074], [3.184, 9.038, 12.496], [4.16, 10.491, 16.465], [3.821, 2.589, 13.056], [9.546, 8.175, 14.898], [5.704, 0.047, 15.35], [0.516, 9.574, 17.461], [3.609, 6.452, 11.718], [7.982, 8.571, 17.026], [4.679, 0.74, 13.985], [1.357, 9.526, 15.956], [2.201, 4.238, 12.091], [8.685, 6.831, 12.264], [4.482, 8.009, 11.796], [6.852, 1.385, 15.854], [7.194, 4.101, 13.636], [2.983, 2.728, 15.104], [2.464, 0.585, 15.067], [8.377, 9.286, 12.838]]}, "structure_after_r2SCAN": {"cell_angstrom": [10.5, 10.5, 29.0], "elements": "O O O O O O Si O O O O Si O Si O O O O O O Si Si O O O Si O O Si Si O O Si O O O Si Si O O O Si O Si O Si O O O O O Si Si Si O O Si Si O Si O Si O Si O O O Si O O O Si O O O Hf O O O Hf Hf Hf O O O Hf Hf O O O O O O O O O O O Hf O O Hf O Hf O Hf O O Hf Hf O O Hf O O Hf Hf Hf O O O O O Hf Hf Hf O O O O O O Hf O O O Hf Hf O O Hf Hf O O Gd O O O O O Gd O Ti Ti O Gd O O O O Ti O Ti O Gd O", "tags": "1000110101101101010001000110101111010011010010111001100011011011001000101211222212112122121222211111122121122121211221122221211112122112111222121111111111111111111111", "positions_angstrom": [[0.312, 5.448, 13.991], [0.661, 9.747, 8.052], [6.392, 0.08, 5.788], [7.056, 6.276, 7.677], [8.907, 1.5, 11.819], [6.482, 4.362, 9.418], [3.548, 4.322, 8.299], [7.922, 5.475, 14.75], [1.014, 5.761, 5.429], [1.431, 10.038, 10.659], [6.12, 8.007, 12.678], [2.032, 4.522, 5.728], [5.011, 8.934, 10.276], [6.495, 9.389, 9.786], [0.21, 8.219, 5.934], [8.553, 2.122, 9.353], [8.786, 9.761, 6.777], [3.879, 5.379, 9.434], [6.623, 9.384, 8.202], [3.448, 2.837, 8.946], [7.683, 5.137, 8.608], [7.632, 8.199, 12.125], [4.848, 4.446, 7.33], [6.923, 8.059, 5.852], [3.56, 4.6, 5.076], [0.976, 6.8, 9.216], [6.805, 5.042, 12.03], [0.083, 6.417, 7.841], [1.849, 9.622, 9.15], [8.781, 2.547, 7.802], [6.88, 0.349, 10.351], [1.631, 5.537, 9.993], [1.844, 10.062, 12.23], [5.856, 4.698, 18.122], [0.452, 0.403, 5.674], [0.295, 2.906, 13.075], [10.4, 6.648, 6.231], [6.131, 1.59, 6.355], [10.048, 4.877, 11.581], [0.603, 9.35, 13.023], [1.228, 3.154, 5.279], [0.601, 4.482, 12.743], [7.602, 1.926, 6.914], [0.953, 1.858, 6.24], [2.101, 8.0, 9.056], [5.069, 4.354, 5.723], [10.425, 7.326, 10.356], [7.557, 8.405, 10.509], [8.511, 5.788, 9.787], [2.431, 1.623, 6.85], [10.278, 2.245, 7.294], [9.483, 1.982, 13.244], [7.762, 1.639, 10.681], [3.51, 1.493, 8.042], [5.62, 2.829, 5.403], [5.017, 1.381, 7.508], [9.406, 6.248, 11.017], [6.039, 4.115, 10.942], [8.871, 6.285, 5.744], [3.06, 5.266, 10.896], [2.172, 1.014, 12.863], [7.275, 6.494, 6.086], [4.441, 4.079, 11.342], [9.693, 9.525, 13.791], [2.263, 4.556, 7.34], [8.531, 4.134, 7.67], [6.626, 2.629, 11.32], [10.399, 9.663, 6.607], [6.222, 5.468, 5.331], [3.064, 0.186, 8.851], [9.711, 0.653, 14.215], [7.186, 9.444, 6.666], [1.484, 4.725, 18.723], [3.936, 10.933, 24.003], [3.97, 7.271, 20.347], [2.361, 8.517, 19.911], [9.173, 3.287, 22.002], [7.433, 8.493, 23.958], [7.439, 10.936, 24.006], [5.684, 4.534, 23.586], [5.714, 3.281, 19.864], [7.435, 1.876, 22.481], [0.421, 5.611, 16.599], [3.455, 4.996, 16.906], [3.934, 3.24, 23.953], [2.198, 3.307, 19.922], [3.939, 7.121, 22.48], [9.186, 0.757, 22.192], [0.706, 7.334, 20.332], [3.933, 5.684, 24.011], [2.432, 2.409, 18.03], [2.179, 3.28, 22.0], [0.439, 5.68, 24.016], [9.181, 8.534, 22.0], [5.688, 0.758, 22.188], [7.267, 4.533, 20.182], [9.384, 5.301, 19.249], [6.523, 9.43, 15.487], [0.336, 6.46, 18.568], [5.558, 3.837, 14.255], [7.335, 7.269, 20.274], [5.688, 9.786, 23.578], [5.682, 3.284, 21.998], [1.674, 3.949, 16.736], [7.434, 5.685, 24.015], [8.965, 3.332, 19.898], [9.265, 10.778, 17.153], [0.429, 3.238, 23.956], [9.183, 4.535, 23.59], [5.788, 8.563, 19.858], [5.687, 6.005, 22.196], [7.408, 2.091, 20.348], [7.436, 7.124, 22.486], [6.761, 9.742, 18.722], [5.257, 2.115, 18.277], [2.19, 9.783, 23.578], [0.44, 7.118, 22.483], [8.879, 2.026, 16.336], [2.374, 7.27, 18.321], [2.195, 8.53, 21.994], [7.428, 3.242, 23.958], [3.943, 8.491, 23.951], [9.187, 6.008, 22.203], [3.73, 0.849, 18.586], [3.936, 1.872, 22.478], [7.406, 5.945, 18.785], [10.197, 8.327, 17.893], [5.663, 7.218, 18.296], [0.361, 2.498, 20.272], [0.444, 8.489, 23.95], [1.742, 10.23, 18.881], [2.187, 6.002, 22.193], [9.187, 9.787, 23.583], [3.943, 4.508, 19.873], [8.656, 3.064, 17.897], [0.437, 10.93, 24.009], [9.574, 6.394, 15.352], [4.018, 6.014, 18.55], [4.087, 9.728, 19.684], [2.184, 0.754, 22.19], [0.435, 1.87, 22.483], [2.185, 4.534, 23.586], [3.798, 1.98, 20.351], [5.688, 8.533, 21.994], [5.039, 3.447, 16.471], [8.414, 2.848, 14.115], [0.353, 2.52, 16.067], [8.399, 6.667, 17.087], [3.179, 9.178, 12.531], [4.038, 10.93, 16.613], [3.773, 2.826, 13.136], [9.507, 8.394, 14.948], [5.614, 0.43, 15.522], [0.416, 9.935, 17.587], [3.62, 6.583, 11.676], [7.876, 8.928, 17.121], [4.607, 1.03, 14.117], [1.26, 9.818, 16.073], [2.167, 4.447, 12.171], [8.658, 6.948, 12.279], [4.48, 8.144, 11.835], [6.808, 1.766, 15.984], [7.183, 4.29, 13.679], [2.916, 3.11, 15.218], [2.299, 0.94, 15.168], [8.382, 9.44, 12.839]]}, "run_times": ["melt and quench of 2 cells with the learned potential PET-MAD, 64 runs (166 atoms): 3,699 to 5,642 s each on 4 vCPUs (AMD EPYC).", "r²SCAN relaxation in VASP, 128 runs (166 atoms): 1,316 to 18,866 s each on 16 vCPUs (AMD EPYC, Intel Xeon).", "HSE06 single point in VASP, 4 runs (166 atoms): 1,279 to 2,992 s each on 16 vCPUs (AMD EPYC, Intel Xeon)."]}